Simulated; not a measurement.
{"formula": "CsCo2SbBr8", "space_group": "R-3", "property": "orbital make-up of the electronic states", "method": {"name": "r²SCAN+U+rVV10 (U = 2.3 eV on Co), with Löwdin's projections of the states", "program": "our DFT code", "known_error": "In our tests on eleven compounds of Cr to Ni, VASP's U, which acts on other orbitals than our DFT code's, gave the d states 1 to 9 points more of the valence edge, in one made the lowest empty state another band's, and moved the d states' centre up by up to 0.4 eV and the anion's p down by up to 0.6 in the five where those were compared, while another choice of orbitals often changes a share by 10 to 60% of itself."}, "notes": ["Our DFT code projects the states on free atoms' orbitals, made orthogonal by Löwdin's method, and our own script averages over energy, so counts and shares are approximate.", "A shell's centre is the mean energy of the middle 80% of its filled states, over all its element's atoms, and its marks are the means around their 10% and 90% points. Its count includes its share of the bonds, so a formally empty shell has one too.", "Energies are from the valence-band top, and states are counted down to −12 eV, or −17 for Cs 5p, Sb 5s, Sb 5p and Br 4p. A shell may have gaps between its marks, so its centre is a mean and needn't be a level. Weight in a distant band can pull a mark far out, and the centre too.", "The U lowers the filled states of the shell that it acts on and raises the empty ones, so these figures depend on its size.", "The shares of the highest filled and the lowest empty state are means over any states that are degenerate with them. Those within 0.3 eV can differ, since a flatter band nearby can outweigh that state.", "The rest of the states lies in shells that aren't named, such as most elements' outer s, or in no orbital, as between the atoms. Most metals' empty p shells aren't projected on, so their neighbours' counts and shares take in part of that weight.", "The empty d shell of Cs isn't projected on, so the other atoms' shares take in part of that weight.", "These states are calculated without spin–orbit coupling, which would split Br 4p, Cs 5p and Sb 5p.", "The remaining notes are on the crystal's structure and ground state.", "In our tests on five chlorides and bromides, the gap in r²SCAN with a U was up to 1.5 eV too narrow.", "With spin–orbit coupling a gap in r²SCAN+U+rVV10 is usually too narrow, so it needn't be nearer the real one than the gap without.", "r²SCAN+U+rVV10 can choose the wrong magnetic order, or give one to a crystal that really has none."], "caution": "The crystal's structure or ground state is in some doubt; see the notes after the results.", "structure": {"cell": {"a": 6.747, "c": 29.023}, "sites": [["Cs", "3a", 0, 0, 0], ["Co", "6c", 0, 0, 0.2491], ["Sb", "3b", 0, 0, 0.5], ["Br", "6c", 0, 0, 0.3298], ["Br", "18f", -0.0017, 0.3158, 0.8892]], "relaxed_in": "r²SCAN+U+rVV10 (U = 2.3 eV on Co)", "starting_structure": "a calculated one from the Alexandria database"}, "values": {"filled_shells": {"Cs 5p": {"electrons_per_atom": 6.0, "centre_eV": -6.82, "lower_mark_eV": -6.9, "upper_mark_eV": -6.7}, "Co 3d": {"electrons_per_atom": 7.3, "centre_eV": -3.48, "lower_mark_eV": -5.1, "upper_mark_eV": -1.0}, "Sb 5s": {"electrons_per_atom": 2.0, "centre_eV": -7.74, "lower_mark_eV": -11.3, "upper_mark_eV": -0.4}, "Sb 5p": {"electrons_per_atom": 2.1, "centre_eV": null, "lower_mark_eV": null, "upper_mark_eV": -2.3}, "Br 4p": {"electrons_per_atom": 5.5, "centre_eV": -1.9, "lower_mark_eV": -4.1, "upper_mark_eV": -0.4}}, "shares_within_0.3_eV_of_the_valence_band_top_percent": {"Br 4p": 84, "Co 3d": 10, "Sb 5s": 5, "the rest": 1}, "shares_within_0.3_eV_of_the_conduction_band_bottom_percent": {"Co 3d": 63, "Sb 5p": 16, "Br 4p": 13, "the rest": 7}, "shares_of_the_highest_filled_state_percent": {"Br 4p": 84, "Co 3d": 9, "Sb 5s": 6, "the rest": 1}, "shares_of_the_lowest_empty_state_percent": {"Co 3d": 62, "Sb 5p": 16, "Br 4p": 13, "the rest": 9}}, "ground_state": {"method": "r²SCAN+U+rVV10", "program": "our DFT code", "energy_above_hull_meV_per_atom": 66, "magnetic_order": "antiferromagnetic"}, "notes_on_the_results": {"notes": ["Part of Sb 5p lies far down, among the s bands, which pull its lower mark down to −12.8 eV, and can pull its centre too, which comes out at −4.62 eV, so neither is given as a value.", "The highest energy at which Cs 5p holds most of the states is −6.73 eV, and the next band begins 1.60 eV above that.", "The remaining notes are on the crystal's structure and ground state.", "The electrons with a U may settle in several states, and this is the lowest that a search found in this cell."]}, "run_times": {"this_property": ["Our DFT code, r²SCAN+U+rVV10 single point with density of states (12 atoms, 5×5×5 k-mesh, 10×10×10 k-mesh for the density of states, spin-polarised): 4.2 min on 16 vCPUs (Intel Xeon)."]}}